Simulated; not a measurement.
{"formula": "ZrCl2", "space_group": "R3m", "property": "relaxed structure and ground state", "method": {"name": "PBE", "program": "VASP 6.6.1", "in_general": "The crystal is relaxed with density functional theory in VASP, a plane-wave PAW code, using PBE, a GGA functional, with spin. DFT starts from a learned potential's guess (PET-MAD or PET-OMat) where that lies near the starting structure, and from the starting structure too where the guess goes far. A few collinear magnetic orders are tried wherever a moment survives, and the relaxation keeps the starting symmetry unless such an order lowers it. All this is at 0 K, for perfectly ordered crystals, without zero-point energy, spin–orbit coupling, a Hubbard U or long-range dispersion forces. VASP gives the energies, forces and stresses, and our own optimiser moves the atoms and the cell, with the stress corrected for the finite cutoff."}, "structure": {"cell": {"a": 3.413, "c": 22.53}, "sites": [["Zr", "3a", 0, 0, 0], ["Cl", "3a", 0, 0, 0.2573], ["Cl", "3a", 0, 0, 0.4093]], "relaxed_in": "PBE", "starting_structure": "a measured one from the Crystallography Open Database", "before_relaxation": {"space_group": "R3m", "cell": {"a": 3.382, "c": 19.38}, "sites": [["Zr", "3a", 0, 0, 0], ["Cl", "3a", 0, 0, 0.246], ["Cl", "3a", 0, 0, 0.421]]}}, "values": {"volume_Å3_per_atom": 25.26, "density_g_per_cm3": 3.55, "formation_energy_eV_per_atom": -1.709, "band_gap_eV": 0.9, "least_direct_gap_eV": 1.53, "magnetic_order": "none"}, "measured": ["Measured at an unlisted temperature: a = 3.382 Å and c = 19.380 Å (Vestnik Moskovskogo Universiteta, Khimiya 14, 67, 1973; COD 1530902). The relaxed volume is 18.4% larger. In the measured cell, the relaxed fractional coordinates put every atom within 0.23 Å of its measured place."], "notes_on_the_results": {"notes": ["Relaxed ZrCl₂: space group R3m, 3 atoms in the primitive cell, 25.26 Å³ per atom, 3.55 g/cm³", "Neighbours: Zr has 6 Cl at 2.61 Å and 6 Zr at 3.41 Å [ZrCl₆ trigonal prism]. Cl1 has 3 Zr at 2.61 Å. Cl2 has 3 Zr at 2.61 Å.", "The strongest bonds, judged by their lengths, form layers, and the shortest contact between those is Cl–Cl at 4.54 Å.", "Formation energy: −1.709 eV per atom, from hcp Zr (space group P6_3/mmc) and Cl₂ molecules.", "Magnetism: no moments. No lower state came from starting with parallel or opposed spins.", "Band gap (PBE): 0.90 eV, indirect, from a point near k = (0.33, 0.34, 0.5) to a point near k = (0.11, 0.11, 0). The least direct gap is 1.53 eV, at a point near k = (0.1, 0.1, 0). Here k is in the reciprocal axes of the conventional cell."]}, "run_times": {"this_calculation": ["VASP, PBE single point, 3 runs (light settings): from 5 s (3 atoms, 64 k-points) to 21 s (6 atoms, 32 k-points, spin-polarised) on 16 vCPUs (Intel Xeon), summing to 36 s.", "The learned potential PET-OMat, finite-difference Hessian to precondition DFT's relaxation, 3 runs (3 atoms): 11 s each on 4 vCPUs (AMD EPYC), summing to 33 s.", "VASP, PBE relaxation, 3 runs (3 atoms): from 21 s (121 k-points, 3 steps) to 63 s (196 k-points, 7 steps) on 16 vCPUs, summing to 1.9 min.", "VASP, PBE single point with band energies (3 atoms, 121 k-points, bands at 119 k-points): 15 s on 16 vCPUs (Intel Xeon).", "Together these used 46 vCPU-minutes."]}}